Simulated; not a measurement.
{"material": "amorphous SiO₂/largely crystalline HfO₂ with an oxide layer of 75% Ti and 25% Pm", "family": "dipole layers between amorphous silica and largely crystalline hafnia", "design": {"dopant": "Ti", "codopant": "Pm", "share": 25}, "added_cations_1e14_per_cm2": {"Pm": 1.81, "Ti": 5.44}, "method": "Learned potentials made this structure. NEP89 quenched the two films, and PET-MAD relaxed them, and then, with every mass set to 25 u, melted the middle of the stack at 5000 K, held it at 3200 K for 4.5 ps, cooled it to 1400 K in 9 ps and then to 100 K, and relaxed it. r²SCAN in our DFT code at 500 eV (PAW, Γ point, dipole correction) then relaxed it for up to 12 steps, towards 0.12 eV/Å. Atoms tagged 0 stayed where the potentials put them, and those tagged 2 moved as one body. The undoped stacks' and crystalline oxides' values were calculated beforehand in our DFT code, with the same PAW files. A threshold shift is the vacuum step of a blank, which is the same stack with a layer of HfO₂, less this stack's. The learned potential is poor for open 4f shells, so it melted La in place of Pm, and only the DFT relaxation tells the two apart. There Pm is trivalent, with its 4f electrons held in the core, so their levels are left out of the gap.", "check_against_measurements": "This method missed its check: for six elements, differences between mean shifts were 0.32 V off, where 0.25 was allowed and predicting no change gives 0.44. That supports a large change's direction, and not its size. The other quantities are unchecked. No measured shift was compared for Pm. Measured with Ti alone, in other stacks: about +0.25 V for 1 nm of its oxide (Maeng et al., Applied Physics Letters 96, 082905, 2010).", "limits": "There is no silicon channel, gate metal or fixed charge, and the layer was put at the interface by hand. The potentials have no explicit long-range electrostatics. PET-MAD's energies favour large dipoles more than r²SCAN's do, so it probably exaggerates differences between layers. The slab's free faces can set its gap. The melt's height is fixed by an assumed volume for each oxide, which the added thickness mostly repeats.", "note": "This is one small glass. Its step scatters from glass to glass by 0.6 to 1.2 V, depending on the layer, so only the mean of many is a prediction. A state's shares are as our DFT code divides it among the atoms, and another division would give other shares.", "caution": "Some of these results are doubtful; see the notes after them.", "zero_of_the_shifts": "The blank only adds HfO₂ to HfO₂, which should shift nothing, yet its vacuum step lies 0.26 ± 0.05 V from that of the stack with no layer, for an unknown cause. So the zero of these shifts is unsure by about that much, and those from the blank were mostly more negative than the measured ones. This layer's mean shift is negative from the blank and positive from the stack with no layer, so the calculation doesn't show which way it moves a threshold.", "threshold_shift_of_all_cells_V": {"mean": -0.133, "standard_error": 0.073, "cells": 127, "mean_from_the_stack_with_no_layer": 0.135}, "r2SCAN": {"vacuum_step_hafnia_less_silica_eV": -0.959, "slab_gap_eV": 3.39, "highest_filled_state_shares": {"O": 0.95, "Si": 0.0, "Hf": 0.04, "Pm": 0.0, "Ti": 0.0}, "lowest_empty_state_shares": {"O": 0.21, "Si": 0.01, "Hf": 0.02, "Pm": 0.01, "Ti": 0.75}, "threshold_shift_V": -0.659, "largest_force_left_eV_per_angstrom": 0.476, "dopants": {"Pm": {"effective_coordination_number": 6.59, "oxygen_bond_angstrom": 2.443, "share_of_its_oxygens_on_Si": 0.0, "share_of_its_oxygens_on_Hf": 0.73}, "Ti": {"effective_coordination_number": 4.05, "oxygen_bond_angstrom": 1.848, "share_of_its_oxygens_on_Si": 0.54, "share_of_its_oxygens_on_Hf": 0.29}}, "Si_O_Si_bridges": 41, "oxygens_on_one_Si": 14, "O_O_bonds": 0}, "structure_from_the_learned_potentials": {"cell_angstrom": [10.5, 10.5, 29.0], "elements": "O O O O Si O Si O O O O O Si O O Si Si Si O Si Si O O O Si O Si O O Si O O O Si O O O O O Si Si O O Si O O O O O Si Si O O O O O O Si Si O Si O O O Si Si O O Si O O Si O O Hf Hf O O O O O O O O O Hf Hf O Hf O Hf Hf Hf Hf O O Hf O Hf O O O O O O O O Hf Hf O Hf Hf Hf O O O Hf O O O O O O Hf O Hf O O O O O O Hf Hf O O O Hf O O O O Hf Hf O O Pm Ti O Pm O O O O O O O O O Ti O O Ti Ti O Ti Ti", "tags": "10110000110111101011100100001110110111110001000101110100000011100101001011211212112221121211122221221211121222221122222121121111121221211112221211111111111111111111111", "positions_angstrom": [[5.461, 7.511, 10.115], [8.443, 6.073, 7.786], [6.588, 4.107, 12.572], [4.761, 7.214, 12.587], [9.724, 2.888, 8.267], [2.887, 0.908, 7.972], [4.263, 3.494, 6.94], [10.034, 6.24, 5.776], [3.19, 8.668, 9.806], [2.184, 10.428, 11.784], [4.219, 4.968, 6.273], [9.639, 6.684, 10.285], [3.544, 1.798, 9.19], [7.384, 7.901, 11.983], [3.305, 6.17, 10.629], [7.697, 0.242, 5.797], [2.426, 1.526, 11.906], [8.454, 5.959, 6.153], [7.021, 1.438, 11.103], [3.282, 6.604, 12.199], [6.079, 3.481, 14.014], [3.634, 6.554, 8.134], [2.22, 6.694, 5.97], [9.47, 0.769, 11.914], [1.938, 1.7, 6.885], [7.77, 4.581, 5.562], [6.352, 8.117, 6.056], [4.83, 7.526, 5.912], [7.781, 4.93, 10.253], [5.94, 0.302, 10.712], [8.901, 3.145, 11.775], [3.028, 2.708, 6.184], [8.916, 8.855, 8.944], [8.974, 5.58, 9.284], [8.655, 2.882, 7.08], [9.154, 1.891, 9.445], [7.902, 3.624, 18.145], [4.605, 4.088, 14.318], [5.423, 9.702, 11.814], [8.607, 1.746, 10.96], [7.491, 9.409, 8.44], [9.236, 10.458, 5.353], [0.541, 7.594, 7.871], [2.099, 9.043, 10.947], [6.641, 9.567, 5.324], [3.904, 3.24, 8.532], [10.012, 4.357, 8.902], [6.714, 9.838, 9.718], [6.643, 8.289, 7.639], [3.95, 7.214, 9.578], [7.967, 4.501, 11.838], [2.334, 7.289, 14.804], [7.672, 0.173, 7.431], [10.349, 8.044, 13.159], [0.144, 10.117, 7.638], [0.609, 8.67, 5.47], [5.844, 3.1, 6.768], [0.024, 8.908, 8.719], [0.727, 7.261, 6.27], [7.322, 1.73, 5.245], [7.375, 0.078, 16.339], [2.528, 2.103, 10.402], [0.693, 9.091, 10.161], [1.306, 0.767, 5.713], [0.179, 10.134, 6.008], [5.817, 8.071, 11.643], [0.671, 2.4, 7.686], [4.518, 0.127, 18.201], [3.73, 6.478, 6.537], [7.495, 7.1, 5.511], [4.75, 1.017, 9.907], [7.357, 3.101, 6.151], [4.834, 5.349, 20.129], [0.358, 0.63, 14.38], [7.272, 7.116, 23.327], [1.101, 3.593, 19.688], [7.255, 1.794, 19.862], [8.42, 1.866, 23.755], [10.092, 2.32, 17.024], [8.746, 3.617, 21.942], [10.091, 2.056, 19.973], [4.863, 8.829, 20.146], [3.169, 5.362, 23.753], [0.772, 3.613, 21.749], [0.733, 8.865, 23.708], [1.073, 0.083, 19.596], [3.559, 1.926, 18.145], [8.421, 8.864, 23.755], [6.239, 3.597, 19.631], [6.02, 3.618, 21.742], [8.747, 8.791, 18.483], [0.216, 0.387, 16.362], [1.037, 7.132, 19.544], [7.272, 3.616, 23.329], [3.175, 8.869, 23.752], [5.979, 8.867, 23.696], [4.611, 8.868, 22.222], [7.086, 4.006, 15.174], [9.863, 8.866, 22.233], [3.174, 1.866, 23.751], [7.36, 8.87, 19.907], [3.491, 3.616, 21.934], [8.772, 9.72, 16.227], [2.168, 5.394, 19.999], [10.136, 8.81, 20.117], [3.496, 7.117, 21.942], [1.017, 9.056, 15.98], [4.611, 1.868, 22.222], [7.275, 0.115, 23.328], [0.73, 1.868, 23.71], [9.863, 1.867, 22.234], [2.025, 3.615, 23.332], [8.684, 1.748, 18.468], [9.376, 5.013, 16.526], [8.744, 7.119, 21.937], [5.975, 5.367, 23.699], [2.025, 7.116, 23.333], [6.022, 7.115, 21.74], [0.774, 7.119, 21.748], [4.732, 6.973, 18.063], [3.495, 0.119, 21.935], [2.246, 3.731, 18.004], [3.982, 1.631, 16.066], [2.029, 0.116, 23.334], [3.233, 9.83, 14.589], [6.086, 7.181, 19.592], [4.843, 3.648, 18.132], [2.174, 1.818, 19.789], [4.795, 1.901, 20.04], [0.727, 5.37, 23.7], [2.132, 6.609, 17.73], [8.417, 5.369, 23.752], [4.608, 5.366, 22.224], [3.599, 5.318, 18.515], [5.979, 1.869, 23.695], [9.946, 0.027, 18.335], [10.118, 5.175, 19.846], [8.693, 5.567, 18.385], [1.941, 3.745, 15.1], [8.748, 0.116, 21.942], [0.773, 0.115, 21.753], [6.022, 0.115, 21.742], [5.921, 0.042, 19.653], [9.859, 5.369, 22.228], [7.52, 7.192, 18.014], [7.294, 10.455, 18.027], [3.308, 8.828, 17.147], [9.174, 7.29, 12.053], [10.058, 7.187, 18.15], [1.019, 5.659, 15.846], [7.772, 1.649, 16.345], [7.272, 5.408, 19.833], [5.969, 1.868, 14.009], [9.524, 3.068, 14.411], [1.278, 2.518, 12.539], [3.571, 1.848, 13.009], [6.01, 10.166, 15.603], [2.076, 8.869, 19.293], [2.281, 7.962, 12.18], [2.957, 3.674, 13.72], [2.65, 5.342, 12.948], [1.875, 0.548, 17.599], [1.656, 8.781, 14.243], [10.21, 1.86, 13.246], [8.804, 5.611, 12.676], [4.619, 0.738, 14.723], [8.616, 3.396, 15.925]]}, "structure_after_r2SCAN": {"cell_angstrom": [10.5, 10.5, 29.0], "elements": "O O O O Si O Si O O O O O Si O O Si Si Si O Si Si O O O Si O Si O O Si O O O Si O O O O O Si Si O O Si O O O O O Si Si O O O O O O Si Si O Si O O O Si Si O O Si O O Si O O Hf Hf O O O O O O O O O Hf Hf O Hf O Hf Hf Hf Hf O O Hf O Hf O O O O O O O O Hf Hf O Hf Hf Hf O O O Hf O O O O O O Hf O Hf O O O O O O Hf Hf O O O Hf O O O O Hf Hf O O Pm Ti O Pm O O O O O O O O O Ti O O Ti Ti O Ti Ti", "tags": "10110000110111101011100100001110110111110001000101110100000011100101001011211212112221121211122221221211121222221122222121121111121221211112221211111111111111111111111", "positions_angstrom": [[5.449, 7.465, 10.136], [8.443, 6.073, 7.786], [6.345, 4.019, 12.419], [4.661, 7.224, 12.592], [9.724, 2.888, 8.267], [2.887, 0.908, 7.972], [4.263, 3.494, 6.94], [10.034, 6.24, 5.776], [3.216, 8.69, 9.766], [2.235, 10.502, 11.633], [4.219, 4.968, 6.273], [9.536, 6.617, 10.319], [3.477, 1.827, 9.2], [7.303, 7.827, 12.047], [3.223, 6.217, 10.594], [7.697, 0.242, 5.797], [2.25, 1.619, 11.839], [8.454, 5.959, 6.153], [6.834, 1.487, 10.944], [3.199, 6.623, 12.163], [5.895, 3.373, 13.882], [3.634, 6.554, 8.134], [2.22, 6.694, 5.97], [9.145, 0.475, 11.68], [1.938, 1.7, 6.885], [7.77, 4.581, 5.562], [6.352, 8.117, 6.056], [4.83, 7.526, 5.912], [7.701, 4.833, 10.175], [5.829, 0.259, 10.666], [8.716, 3.004, 11.75], [3.028, 2.708, 6.184], [8.913, 8.853, 8.952], [8.92, 5.528, 9.275], [8.655, 2.882, 7.08], [9.123, 1.878, 9.403], [7.428, 3.156, 17.79], [4.538, 4.129, 14.406], [5.375, 9.668, 11.798], [8.439, 1.674, 10.85], [7.491, 9.409, 8.44], [9.236, 10.458, 5.353], [0.541, 7.594, 7.871], [2.124, 9.09, 10.882], [6.641, 9.567, 5.324], [3.904, 3.24, 8.532], [10.012, 4.357, 8.902], [6.655, 9.821, 9.692], [6.643, 8.289, 7.639], [3.945, 7.219, 9.564], [7.78, 4.344, 11.752], [2.252, 7.273, 14.777], [7.672, 0.173, 7.431], [10.237, 7.594, 13.296], [0.144, 10.117, 7.638], [0.609, 8.67, 5.47], [5.844, 3.1, 6.768], [0.024, 8.908, 8.719], [0.727, 7.261, 6.27], [7.322, 1.73, 5.245], [6.983, -0.348, 15.982], [2.456, 2.258, 10.372], [0.692, 9.089, 10.152], [1.306, 0.767, 5.713], [0.179, 10.134, 6.008], [5.756, 8.04, 11.665], [0.671, 2.4, 7.686], [4.023, -0.344, 17.786], [3.73, 6.478, 6.537], [7.495, 7.1, 5.511], [4.578, 0.932, 9.936], [7.357, 3.101, 6.151], [4.178, 4.87, 19.761], [0.251, -0.086, 14.099], [6.604, 6.61, 22.971], [0.437, 3.041, 19.264], [6.628, 1.327, 19.522], [7.752, 1.36, 23.399], [9.783, 1.972, 17.121], [8.078, 3.112, 21.586], [9.464, 1.472, 19.738], [4.219, 8.343, 19.758], [2.501, 4.857, 23.396], [0.104, 3.108, 21.393], [0.065, 8.36, 23.351], [0.473, -0.386, 19.316], [3.017, 1.469, 17.886], [7.753, 8.358, 23.399], [5.64, 3.147, 19.301], [5.352, 3.112, 21.386], [8.142, 8.317, 18.14], [-0.258, -0.035, 16.119], [0.406, 6.628, 19.222], [6.604, 3.11, 22.972], [2.507, 8.364, 23.395], [5.311, 8.362, 23.34], [3.943, 8.362, 21.866], [7.079, 3.723, 14.931], [9.195, 8.361, 21.877], [2.506, 1.361, 23.395], [6.719, 8.396, 19.542], [2.823, 3.11, 21.578], [8.309, 9.203, 15.85], [1.503, 4.861, 19.598], [9.466, 8.28, 19.768], [2.828, 6.611, 21.586], [0.576, 8.63, 15.878], [3.943, 1.362, 21.865], [6.607, -0.391, 22.972], [0.062, 1.362, 23.354], [9.195, 1.361, 21.878], [1.357, 3.109, 22.976], [8.113, 1.248, 18.214], [9.176, 4.575, 16.335], [8.076, 6.614, 21.58], [5.306, 4.861, 23.343], [1.357, 6.61, 22.976], [5.354, 6.609, 21.384], [0.106, 6.613, 21.392], [4.14, 6.484, 17.707], [2.826, -0.387, 21.579], [1.752, 3.147, 17.752], [3.553, 1.518, 15.826], [1.361, -0.39, 22.977], [2.908, 9.808, 14.342], [5.457, 6.68, 19.234], [4.321, 3.197, 17.808], [1.546, 1.331, 19.536], [4.17, 1.395, 19.692], [0.059, 4.865, 23.344], [1.528, 6.234, 17.458], [7.749, 4.863, 23.395], [3.94, 4.86, 21.868], [2.952, 4.82, 18.119], [5.311, 1.363, 23.339], [9.395, -0.471, 17.994], [9.472, 4.771, 19.532], [8.129, 5.106, 18.046], [1.704, 4.288, 15.164], [8.079, -0.39, 21.586], [0.105, -0.391, 21.396], [5.354, -0.39, 21.386], [5.339, -0.459, 19.292], [9.191, 4.864, 21.871], [6.938, 6.71, 17.676], [6.773, 9.994, 17.658], [2.769, 8.322, 17.057], [9.027, 7.083, 12.08], [9.49, 6.77, 17.717], [0.248, 6.142, 15.536], [7.59, 1.162, 16.067], [6.659, 4.926, 19.466], [5.662, 1.777, 13.824], [9.379, 2.23, 14.406], [0.864, 2.256, 12.389], [3.242, 2.029, 13.051], [5.621, 9.952, 15.195], [1.456, 8.395, 19.057], [2.187, 7.999, 12.131], [2.828, 3.857, 13.938], [2.602, 5.317, 12.842], [1.37, 0.099, 17.326], [1.49, 8.697, 14.086], [10.051, 1.255, 13.088], [8.599, 5.422, 12.656], [4.275, 0.673, 14.511], [8.473, 2.962, 15.814]]}, "notes_on_the_results": {"known_limit": "Where our DFT code holds a lanthanide's 4f shell in the core, it uses pslibrary's PAW files with an added f projector. That projector was set by agreement with VASP, so a repeat in VASP isn't wholly independent. "}, "run_times": ["melt and quench of 2 cells with the learned potential PET-MAD, 64 runs (167 atoms): 2,032 to 8,424 s each on 4 vCPUs (AMD EPYC, Intel Xeon).", "r²SCAN relaxation in our DFT code, 128 runs (167 atoms): 123 to 1,285 s each on 16 vCPUs (AMD EPYC, Intel Xeon).", "HSE06 single point in our DFT code, 4 runs (167 atoms): 502 to 1,219 s each on 16 vCPUs (AMD EPYC, Intel Xeon)."]}